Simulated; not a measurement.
{"material": "amorphous Al₆₁Mg₁₇B₁₄Ti₈ oxide", "nominal_atomic_percent": {"Al": 24.85, "B": 5.7, "Mg": 6.92, "O": 59.27, "Ti": 3.26}, "how_its_cells_were_made": "The learned potential PET-MAD-S 1.6 cooled 6 melts of about 98 atoms (starting temperature 3300 to 3700 K) at 91 to 100 K/ps, with its pressure corrected to DFT's, to 45% of their starting temperature, and then to 300 K in a few ps. VASP, in r²SCAN+rVV10 without spin, then relaxed each glass's atoms and volume at 0 K. Springs kept the hot anions from pairing. So fast a quench leaves more disorder than a real glass has, and the composition may really crystallise or unmix.", "cell": "Number 5 of 6. One cell's values scatter about the glass's.", "atoms_in_the_cell": {"Al": 24, "B": 6, "Mg": 6, "O": 57, "Ti": 3}, "structure": {"method": "A learned potential's quench, last relaxed in r²SCAN+rVV10 by our DFT code.", "cubic_cell_side_angstrom": 10.15, "positions_angstrom": {"Al": [[1.21, 0.86, 10.07], [8.79, 4.24, 5.9], [3.75, 3.92, 5.02], [8.18, 1.36, 9.24], [2.39, 6.06, 10.05], [0.49, 0.56, 3.13], [1.34, 3.5, 3.02], [7.87, 1.51, 2.17], [4.68, 1.07, 2.45], [0.14, 3.06, 8.2], [10.06, 4.45, 0.89], [3.62, 6.81, 4.9], [8.38, 8.77, 3.11], [5.04, 4.98, 9.48], [2.79, 9.51, 4.71], [3.71, 7.29, 2.13], [6.55, 2.8, 4.46], [7.7, 0.66, 6.4], [7.59, 6.14, 7.82], [2.89, 4.53, 7.65], [8.36, 4.69, 2.84], [0.38, 6.48, 7.4], [6.32, 3.34, 7.46], [9.97, 9.0, 5.53]], "B": [[3.56, 1.31, 6.47], [1.63, 8.64, 10.07], [7.24, 8.16, 5.66], [2.41, 3.18, 0.2], [6.2, 6.54, 3.92], [4.72, 7.67, 9.74]], "Mg": [[0.75, 1.8, 5.88], [5.09, 9.07, 6.93], [3.98, 0.45, 9.33], [7.53, 4.15, 0.06], [8.9, 8.65, 8.27], [0.94, 6.63, 2.64]], "O": [[8.1, 3.68, 4.34], [0.76, 5.98, 0.66], [3.77, 10.14, 3.43], [0.3, 8.18, 6.94], [2.56, 7.37, 3.53], [2.45, 0.67, 5.95], [7.79, 8.22, 10.07], [8.88, 0.35, 3.08], [3.89, 2.63, 2.11], [8.51, 8.23, 4.8], [7.69, 0.69, 0.64], [6.63, 5.6, 9.13], [9.51, 7.78, 2.22], [7.11, 2.71, 8.89], [2.21, 9.69, 9.42], [6.67, 9.51, 5.75], [6.35, 1.65, 3.11], [7.5, 7.69, 7.01], [0.85, 2.1, 3.9], [2.7, 4.3, 3.7], [5.27, 3.94, 4.11], [0.3, 8.44, 9.83], [7.82, 0.16, 8.07], [0.99, 0.47, 1.53], [2.61, 1.95, 9.85], [9.38, 2.84, 6.74], [4.34, 0.72, 7.42], [7.32, 4.7, 6.79], [9.37, 0.44, 5.88], [6.69, 2.15, 6.11], [6.78, 8.94, 2.44], [5.04, 0.4, 0.85], [9.56, 3.97, 9.45], [3.91, 2.5, 5.91], [4.11, 6.5, 9.31], [1.01, 9.41, 4.27], [10.01, 1.47, 9.09], [8.39, 3.15, 1.75], [3.65, 8.33, 5.74], [5.09, 8.71, 8.96], [0.06, 4.75, 2.87], [4.73, 4.05, 7.98], [5.57, 4.32, 0.91], [8.52, 5.5, 1.14], [3.45, 5.37, 6.0], [4.83, 6.44, 3.49], [1.71, 3.23, 7.41], [2.41, 7.81, 0.72], [5.01, 7.78, 0.95], [6.26, 7.28, 5.06], [7.2, 5.95, 3.29], [9.94, 5.51, 6.09], [1.85, 5.95, 8.23], [2.94, 4.28, 9.7], [1.41, 3.38, 1.19], [3.3, 5.65, 1.55], [9.16, 6.53, 8.6]], "Ti": [[9.19, 7.14, 0.45], [4.42, 4.31, 2.33], [6.43, 9.25, 0.75]]}}, "density": {"method": "The volume that VASP's r²SCAN+rVV10 gave after the learned potential's quench.", "known_error": "It was 4% from the measured density (root mean square) in 45 oxide glasses and dense films.", "g_per_cm3": 3.04}, "thermal_conductivity": {"method": "Calculated by the harmonic theory of Allen and Feldman, in r²SCAN+rVV10 without spin, by our plane-wave PAW DFT code. That relaxed the cell's atoms again at its volume, to 0.003 eV/Å, and found its force constants by perturbation theory, at 500 eV and Γ. They were interpolated to 4×4×4 wavevectors, with the long-ranged forces of the Born charges. A mode's diffusivity sums its couplings to the others by the heat flux, and we gave that sum's delta function a Gaussian's standard deviation of 1.6 meV, which is four spacings of the lower half of the modes. The modes have Bose–Einstein statistics, and the structure is frozen at every temperature. Anharmonicity, the long free paths of sound waves, any electrons' heat and a film's interfaces are left out.", "known_error": "It usually reads low, and it failed its check on films. For about 55 bulk oxide glasses at room temperature, it gave a median 0.8 of the measured value, and 0.65 to 1.1 for eight in ten. About a quarter of those were measured as diffusivities, which we multiplied by our own heat capacities. For 19 oxide and nitride films the median was 0.8 too, but that range was 0.5 to 1.6, and it predicted the changes between one laboratory's films no better than assuming none. In–Zn and In–Ga–Zn oxides read 0.45 to 0.75, and no oxide of Hf or Zr could be checked. Other temperatures are nearly unchecked, and the cold values can be much lower still, as Si₃N₄'s was at 100 K.", "at_300_k_w_per_m_k": 1.26, "along_x_y_and_z_at_300_k_w_per_m_k": [1.17, 1.27, 1.32], "by_temperature_w_per_m_k": {"100 K": 0.521, "150 K": 0.797, "200 K": 1.0, "250 K": 1.15, "300 K": 1.26, "400 K": 1.39, "500 K": 1.47, "600 K": 1.53}}, "dielectric_response": {"method": "Perturbation theory in r²SCAN+rVV10 by our DFT code, on a shifted 2×2×2 mesh, with the ions' part from the harmonic modes at Γ. One soft mode can dominate that part in a cell.", "known_error": "These weren't themselves checked against measurements. In 356 oxide cells both constants were a median 2% above those of a method in VASP, whose static constant erred by about 25% against measured oxides. That one was 1.6 to 1.8 times too high for five of nine films with much La or Zr, and only 0.4 to 0.6 of the four highest measured constants, those of Nb₂O₅, SrTa₂O₆, LaLuO₃ and a bismuth borate.", "electronic_dielectric_constant": 2.94, "static_dielectric_constant": 8.39, "mean_born_charges_e": {"Al": 2.76, "B": 2.3, "Mg": 2.12, "O": -1.86, "Ti": 4.37}}, "run_times": ["r²SCAN+rVV10 relaxation, perturbation theory with a field and Allen–Feldman sums in our DFT code (96 atoms): 324 s on 16 vCPUs (AMD EPYC)."]}